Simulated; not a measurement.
{"formula": "CeRhAs", "space_group": "Pnma", "property": "a calculation that gave no result", "of": "the thermal expansion, the Grüneisen parameter, and the volume and bulk modulus when warm", "method": {"name": "quasi-harmonic phonons, starting from the crystal as relaxed in r²SCAN", "program": "the learned potential PET-OMat; the DFT code", "settings": {"functional": "r2SCAN", "axes": false}, "in_general": "Phonons at a few wavevectors are calculated with the crystal pulled and pushed, after relaxing it in the chosen functional. Grüneisen's relation gives the expansion, at the volume of 0 K. Further anharmonicity and magnetic disorder are left out. For 50 simple crystals at 300 K, PBEsol and r²SCAN were typically 5–10% off measurement, and one time in ten a quarter off (Adachi, 2009; Corruccini and Gniewek, 1961; others). The DFT code gives the forces and stresses. Our own scripts take the compliance and the phonons by finite differences, and sum over the modes. Learned potentials, on structures that they relaxed, usually guide the choice of wavevectors and swelling."}, "notes": ["Its times may leave out other runs that it had begun."], "structure": {"cell": {"a": 7.688, "b": 4.431, "c": 7.137}, "sites": [["Ce", "4c", -0.0091, 0.25, 0.2314], ["Rh", "4c", 0.2551, 0.25, 0.557], ["As", "4c", 0.2792, 0.25, 0.9053]], "relaxed_in": "r²SCAN", "starting_structure": "a measured one from the Crystallography Open Database"}, "notes_on_the_results": {"notes": ["It was stopped before it finished."]}, "run_times": {"this_calculation": ["The learned potential PET-OMat, relaxation, and quasi-harmonic phonons in supercells (12-atom unit cell): 59 s on 4 vCPUs (Intel Xeon).", "r²SCAN single point, 68 runs (spin-polarised): from 2.0 min (24 atoms, 120 k-points) to 2.5 h (48 atoms, 32 k-points) on 16 vCPUs, summing to 30 h.", "r²SCAN single point, 7 runs (48 atoms, spin-polarised): from 12 min (36 k-points) to 39 min (32 k-points) on 32 vCPUs, summing to 2.9 h.", "r²SCAN single point, with its SCF unconverged, 65 runs (48 atoms, spin-polarised): from 25 min to 1.9 h (both of those: 36 k-points) on 16 vCPUs, summing to 62 h.", "Together these used 1561 vCPU-hours."]}}